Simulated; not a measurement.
{"reaction": "[Zn(C₂H₇NO)(H₂O)₄]²⁺ + C₂H₇NO ⇌ [Zn(C₂H₇NO)₂(H₂O)₂]²⁺ + 2 H₂O", "what": "Binding of C₂H₇NO, to give Zn(II) with 2 × ethanolamine, at a net charge of +2", "ligand": {"name": "ethanolamine", "as_a_neutral_molecule": "C₂H₇NO", "SMILES_without_its_movable_protons,_and_with_its_donors_numbered": "[NH2:1]CC[O-:2]"}, "about": "An equilibrium in water at 25 °C and infinite dilution, of the sort that decides what wet etches, cleans and polishes dissolve and keep in solution. A complex here has one central atom, and is given in its lowest form found, with whatever number of bound waters that has. Ions and ligands are crossed to fill series, so many of these species would really precipitate, polymerise or react further, or form too slowly to be seen, and none of that is considered.", "series": ["Binding of C₂H₇NO, to give M(II) with 2 × ethanolamine, at a net charge of +2", "Binding of L, with a charge of 0, to give Zn(II) with 2 × L, at a net charge of +2", "Binding of C₂H₇NO, to give Zn(II) with n × ethanolamine, at a net charge of +2"], "method": {"solvent": "There are two models of the water, both inside a continuum. The fuller one gives each solute 12 explicit outer waters, beyond any that are bound to its centre. The other has no outer waters. The continuum has no hydrogen bonds, and hydrates small or highly charged ions too weakly, so without outer waters a reaction that neutralises charge is often too favourable by many powers of ten.", "structures": "The learned potential OrbMol-v2, with a cheap continuum and corrections from DFT, searched the number of bound waters, the donors, the protons' places, the shape and the conformation. The lowest forms were then relaxed in B3LYP-D4 by PySCF, in C-PCM water with SMD's radii, with def2-SVP on H to F, def2-TZVP on heavier atoms (less the main groups' f functions), and diffuse functions on N, chalcogens and halogens. They were ranked by their free energy in ωB97M-V, the main method, less 8 kJ/mol for each bound water, which is our estimate of its gain from outer waters. The lowest was given outer waters, as were any close second and any likely form with one or two more bound waters, which may last only among outer ones. The lowest of those was then taken, by that method and the potential's vibrations, or by DFT's own where those were in doubt. It's used in every method. The model with no outer waters uses the form from which that cluster was begun, which needn't be its own lowest. Except under its clusters, a species is described below as it is with no outer waters.", "outer_waters": "The learned potential searched about 250 arrangements of the outer waters on that form, and B3LYP-D4 relaxed the whole of the likeliest cluster in which the solute keeps its protons and ligands. Its vibrations are from one-sided differences of DFT's forces, less the potential's estimate of their anharmonic error. A solute X has the chemical potential of X(H₂O)₁₂, less that of (H₂O)₁₂ at a twelfth of the liquid's concentration. One minimum so stands for the liquid's many arrangements. Bound waters may come off as it relaxes, which leaves more than 12 outer ones, and those further ones are subtracted at water's own chemical potential. The solute's conformation isn't searched again among the waters, so it may keep an inner hydrogen bond that they would really open. A free ligand, or an ion with only water's ligands, usually has the mean of two or three independent searches. Any CCSD(T) value with outer waters is ωB97M-V's, plus what CCSD(T) changes in the reaction without them, in which each proton is for this counted as H₃O⁺ less H₂O. There is none if a species has another form among the waters.", "free_energies": "All methods share the terms for nuclear motion: a rigid rotor with B3LYP-D4's unscaled harmonic vibrations, from differences of its forces, with Grimme's free-rotor entropy for modes under about 100 cm⁻¹. Small imaginary wavenumbers, which waters' nearly free turns often give, count as real. The terms include the spin's multiplicity and the symmetry number, which for a complex and its clusters is that of its donors on the nearest ideal polyhedron, halved if it's chiral and its ligand isn't. A linear complex has the whole molecule's, if that is larger. Other forms, conformers and orbital degeneracy aren't counted. Solutes are at 1 mol/L, and water is the pure liquid.", "energies": "Final energies are single points by PySCF, in the def2-TZVPD basis with density fitting, in SMD's continuum of water at 25 °C, with SMD18's radii for Br and I and at least 2 Å for each metal. Elements past Kr have def2's scalar-relativistic core potentials, and there is no other relativity, no spin–orbit coupling and no counterpoise correction. The second continuum is C-PCM, with 1.2 times the van der Waals radii (1.32 Å for H, and at least 2.4 Å for metals) and no surface tensions. The values in a vacuum are on the same structures. There most ions with two or more negative charges don't bind their last electrons, which only the basis holds in. CCSD(T) is a composite estimate of its basis limit in a vacuum, with ωB97M-V's solvation energy added: Hartree–Fock in quadruple zeta, MP2's correlation extrapolated from triple and quadruple zeta (both by PySCF), and Psi4's DLPNO-CCSD(T) less its local MP2 in triple zeta, with its normal cut-offs, but for a tight one on pairs and looser ones on triples. The bases are jun-cc-pV(n+d)Z for H, B to F and Al to Cl, cc-pwCVnZ for the d block, and aug-cc-pwCVnZ less its highest diffuse shell for the heavier p block, with core potentials from Cu on. The d block's outer cores and the heavier p block's d shells are correlated, and other cores are frozen. On 14 small reactions of ours, the local approximation was 0.014 eV (0.6% of their mean size) from canonical CCSD(T) on average, and at most 0.04 eV (3%), and bound every complex a little too weakly.", "water": "With outer waters, a water molecule's chemical potential is the step from (H₂O)₁₂ to (H₂O)₁₃, by the means of about 16 searches of each. Without them, it's that of one molecule in the continuum, at 55.34 mol/L.", "properties": "Charges, spins and Wiberg's bond orders are of ωB97M-V's orbitals in SMD, in intrinsic atomic orbitals that are built on the free atoms' Hartree–Fock orbitals. The frontier levels are that calculation's too, where the lowest empty one is often a diffuse state, and the dipole is about the centre of mass.", "tests": "Of 464 species that were searched again with twice the starts, 13 came out over 14 kJ/mol lower with outer waters, which is 2.5 powers of ten in a constant, and 13 as much higher. The largest fall was 25 kJ/mol. Of 925 searches of outer waters on ions that had several, 1 ended over 25 kJ/mol above their middle one, or the lower of two. Such a stray is left out, but wouldn't be noticed in a complex with a ligand, which nearly always has only one. In 189 reactions with no outer waters, ωB97M-V/def2-QZVPPD was 2.9 kJ/mol from the main method on average (4.2% of their free energies' mean size). In 189 reactions with no outer waters, ωB97M-V by Psi4 was 0.9 kJ/mol from the main method on average (1.3% of their free energies' mean size).", "runs": "The runs below include those on rival forms, whose warnings needn't apply to the forms that are used."}, "results": [{"model": "with 12 outer waters", "equation": "[Zn(C₂H₇NO)(H₂O)₄]²⁺ + C₂H₇NO ⇌ [Zn(C₂H₇NO)₂(H₂O)₂]²⁺ + 2 H₂O", "known_error": "Against 553 binding constants that were measured, or follow from measured constants, ωB97M-V's values with 12 outer waters were 2.5 powers of ten off on average (50% of their mean size), with a mean error of +1.8. The other methods' average misses were: PBE0-D3(BJ) 3.3, r²SCAN-D4 2.9, CCSD(T) 2.5 (on 131). Between like-charged cases that differ only in the ion or the ligand, the 2741 changes were off by 67% of their measured mean size, and 92% of the 1754 of a power of ten or more had the right sign. Within one oxidation state, the 2708 changes were off by 67% of their measured mean size, and 92% of the 1736 of a power of ten or more had the right sign. The check of ωB97M-V, whose marks were 2 powers of ten, 50% and 85%, was missed. For the 172 with a ligand that we class, like this one, as binding by two donors, the mean error was +2.3, with a standard deviation of 1.8. For the 78 with this case's charges, the mean error was +2.4, with a standard deviation of 1.8. For the 45 with this ion, the mean error was +2.7, with a standard deviation of 2.1. Too few have this ligand to give an error for those.", "scatter": "Independent searches of one solute's outer waters scatter by about 6 kJ/mol, which here is a standard deviation of about 1.5 in the value.", "log₁₀ K of binding": {"ωB97M-V": 3.4, "PBE0-D3(BJ)": 3.7, "r²SCAN-D4": 1.9, "CCSD(T)": 3.8}, "agreement": "The 4 methods agree in sign, and span 1.9, or 56% of ωB97M-V's value. They share the structures and the model of the water, whose errors aren't in that spread."}, {"model": "with no outer waters", "equation": "[Zn(C₂H₇NO)(H₂O)₄]²⁺ + C₂H₇NO ⇌ [Zn(C₂H₇NO)₂(H₂O)₂]²⁺ + 2 H₂O", "known_error": "Against 553 binding constants that were measured, or follow from measured constants, ωB97M-V's values with no outer waters were 9.3 powers of ten off on average (185% of their mean size), with a mean error of +9.3. The other methods' average misses were: PBE0-D3(BJ) 10.0, r²SCAN-D4 10.1, LC-ωPBE-D3(BJ) 10.4, CCSD(T) 9.1 (on 188). Between like-charged cases that differ only in the ion or the ligand, the 2741 changes were off by 121% of their measured mean size, and 93% of the 1754 of a power of ten or more had the right sign. Within one oxidation state, the 2708 changes were off by 120% of their measured mean size, and 93% of the 1736 of a power of ten or more had the right sign. The check of ωB97M-V, whose marks were 2 powers of ten, 50% and 85%, was missed. For the 172 with a ligand that we class, like this one, as binding by two donors, the mean error was +9.8, with a standard deviation of 4.6. For the 78 with this case's charges, the mean error was +4.3, with a standard deviation of 3.5. For the 45 with this ion, the mean error was +8.0, with a standard deviation of 5.3. Too few have this ligand to give an error for those.", "log₁₀ K of binding": {"ωB97M-V": 5.8, "PBE0-D3(BJ)": 6.3, "r²SCAN-D4": 5.5, "LC-ωPBE-D3(BJ)": 7.4, "CCSD(T)": 6.3}, "agreement": "The 5 methods agree in sign, and span 1.9, or 33% of ωB97M-V's value. They share the structures and the model of the water, whose errors aren't in that spread.", "in_another_continuum": {"ωB97M-V in C-PCM": 6.9}}], "free_energy's_parts_kJ_per_mol": {"ωB97M-V energy in a vacuum": -66.0, "ωB97M-V SMD solvation": 32.5, "B3LYP-D4 nuclear motion, with spin and symmetry": 0.3, "total with no outer waters": -33.2, "ωB97M-V change to the model with outer waters": 14.1, "total with 12 outer waters": -19.1}, "species": [{"species": "[Zn(C₂H₇NO)(H₂O)₄]²⁺", "spin": "singlet", "coordination_number": 6, "shape": "octahedral", "opposite_each_other": ["H₂O and H₂O", "H₂O and alcohol OH of C₂H₇NO", "H₂O and amine N of C₂H₇NO"], "bonds_to_the_centre": [{"donor": "amine N of C₂H₇NO", "B3LYP-D4_lengths_Å": [2.093], "ωB97M-V_bond_orders": [0.17]}, {"donor": "alcohol OH of C₂H₇NO", "B3LYP-D4_lengths_Å": [2.189], "ωB97M-V_bond_orders": [0.09]}, {"donor": "H₂O", "B3LYP-D4_lengths_Å": [2.125, 2.129, 2.162, 2.167], "ωB97M-V_bond_orders": [0.12, 0.11, 0.1, 0.1]}], "ωB97M-V_charges_e": {"Zn": 1.55, "C₂H₇NO": 0.18, "H₂O, on average": 0.07}, "the_ligands'_movable_protons_are_on": {"alcohol O, bound to the centre": 1}, "most_positive_proton": {"on": "O", "ωB97M-V_charge_e": 0.436, "B3LYP-D4_bond_length_Å": 0.971}, "ωB97M-V_levels_eV": {"highest filled": -10.815, "lowest empty": 0.372}, "ωB97M-V_dipole_D": 5.8, "ωB97M-V_SMD_solvation_energy_kJ_per_mol": -858.6, "CCSD_T1_diagnostic": 0.0098, "B3LYP-D4_zero_point_energy_kJ_per_mol": 520.4, "symmetry_number": 1, "searched": {"relaxations by the learned potential": 528, "constitutions ranked by DFT": 52, "forms that DFT began to relax": 10}, "other_forms": [{"form": "[Zn(C₂H₇NO)(H₂O)₅]²⁺", "spin": "singlet", "shape": "octahedral", "donors": {"amine N of C₂H₇NO": 1, "H₂O": 5}, "the_ligands'_movable_protons_are_on": {"alcohol O": 1}, "free_energy_above_it_with_no_outer_waters_kJ_per_mol": {"ωB97M-V": 20.4, "PBE0-D3(BJ)": 18.5, "r²SCAN-D4": 16.6, "LC-ωPBE-D3(BJ)": 25.1}}, {"form": "[Zn(C₂H₇NO)(H₂O)₃]²⁺", "spin": "singlet", "shape": "trigonal bipyramidal", "donors": {"amine N of C₂H₇NO": 1, "alcohol OH of C₂H₇NO": 1, "H₂O": 3}, "the_ligands'_movable_protons_are_on": {"alcohol O, bound to the centre": 1}, "free_energy_above_it_with_no_outer_waters_kJ_per_mol": {"ωB97M-V": 9.6, "PBE0-D3(BJ)": 6.0, "r²SCAN-D4": 12.2, "LC-ωPBE-D3(BJ)": 3.5}}], "forms_compared_with_outer_waters": {"about": "Each is from its own search, and as DFT left it. Their free energies are by ωB97M-V and the learned potential's vibrations, and are unsure by about 10 kJ/mol. ", "forms": [{"form": "[Zn(C₂H₇NO)(H₂O)₄]²⁺", "spin": "singlet", "shape": "octahedral", "donors": {"amine N of C₂H₇NO": 1, "alcohol OH of C₂H₇NO": 1, "H₂O": 4}, "the_ligands'_movable_protons_are_on": {"alcohol O, bound to the centre": 1}, "free_energy_kJ_per_mol": 0}, {"form": "[Zn(C₂H₇NO)(H₂O)₅]²⁺", "spin": "singlet", "shape": "octahedral", "donors": {"amine N of C₂H₇NO": 1, "H₂O": 5}, "the_ligands'_movable_protons_are_on": {"alcohol O": 1}, "free_energy_kJ_per_mol": 16}]}, "its_clusters_with_outer_waters": [{"hydrogen_bonds_given_to_the_outer_waters": 10, "hydrogen_bonds_taken_from_them": 4, "ωB97M-V_charge_on_them_e": 0.44, "B3LYP-D4_bonds_to_the_centre_Å": {"amine N of C₂H₇NO": [2.098], "alcohol OH of C₂H₇NO": [2.316], "H₂O": [2.078, 2.118, 2.167, 2.192]}, "ωB97M-V_chemical_potential_less_that_with_no_outer_waters_kJ_per_mol": -21.0}]}, {"species": "C₂H₇NO", "spin": "singlet", "the_ligands'_movable_protons_are_on": {"alcohol O": 1}, "most_positive_proton": {"on": "O", "ωB97M-V_charge_e": 0.397, "B3LYP-D4_bond_length_Å": 0.97}, "ωB97M-V_most_negative_donor's_charge_e": -0.72, "ωB97M-V_levels_eV": {"highest filled": -9.259, "lowest empty": 1.244}, "ωB97M-V_dipole_D": 1.69, "ωB97M-V_SMD_solvation_energy_kJ_per_mol": -39.8, "CCSD_T1_diagnostic": 0.0097, "B3LYP-D4_zero_point_energy_kJ_per_mol": 255.5, "symmetry_number": 1, "searched": {"relaxations by the learned potential": 132, "constitutions ranked by DFT": 2, "forms that DFT began to relax": 4}, "its_clusters_with_outer_waters": [{"hydrogen_bonds_given_to_the_outer_waters": 1, "hydrogen_bonds_taken_from_them": 3, "ωB97M-V_charge_on_them_e": -0.17, "ωB97M-V_chemical_potential_less_that_with_no_outer_waters_kJ_per_mol": 5.1}, {"hydrogen_bonds_given_to_the_outer_waters": 2, "hydrogen_bonds_taken_from_them": 3, "ωB97M-V_charge_on_them_e": -0.16, "ωB97M-V_chemical_potential_less_that_with_no_outer_waters_kJ_per_mol": 7.3}, {"hydrogen_bonds_given_to_the_outer_waters": 1, "hydrogen_bonds_taken_from_them": 2, "ωB97M-V_charge_on_them_e": -0.12, "ωB97M-V_chemical_potential_less_that_with_no_outer_waters_kJ_per_mol": 11.8}]}, {"species": "[Zn(C₂H₇NO)₂(H₂O)₂]²⁺", "spin": "singlet", "coordination_number": 6, "shape": "octahedral", "opposite_each_other": ["H₂O and alcohol OH of C₂H₇NO", "H₂O and amine N of C₂H₇NO", "alcohol OH of C₂H₇NO and amine N of C₂H₇NO"], "bonds_to_the_centre": [{"donor": "amine N of C₂H₇NO", "B3LYP-D4_lengths_Å": [2.1, 2.113], "ωB97M-V_bond_orders": [0.17, 0.16]}, {"donor": "alcohol OH of C₂H₇NO", "B3LYP-D4_lengths_Å": [2.205, 2.233], "ωB97M-V_bond_orders": [0.09, 0.08]}, {"donor": "H₂O", "B3LYP-D4_lengths_Å": [2.154, 2.171], "ωB97M-V_bond_orders": [0.1, 0.1]}], "ωB97M-V_charges_e": {"Zn": 1.53, "C₂H₇NO, on average": 0.17, "H₂O, on average": 0.06}, "the_ligands'_movable_protons_are_on": {"alcohol O, bound to the centre": 2}, "most_positive_proton": {"on": "O", "ωB97M-V_charge_e": 0.434, "B3LYP-D4_bond_length_Å": 0.971}, "ωB97M-V_levels_eV": {"highest filled": -10.442, "lowest empty": 0.495}, "ωB97M-V_dipole_D": 0.7, "ωB97M-V_SMD_solvation_energy_kJ_per_mol": -804.3, "CCSD_T1_diagnostic": 0.0098, "B3LYP-D4_zero_point_energy_kJ_per_mol": 658.9, "symmetry_number": 0.5, "searched": {"relaxations by the learned potential": 220, "constitutions ranked by DFT": 32, "forms that DFT began to relax": 9}, "other_forms": [{"form": "[Zn(C₂H₇NO)₂(H₂O)₃]²⁺", "spin": "singlet", "shape": "octahedral", "donors": {"amine N of C₂H₇NO": 2, "alcohol OH of C₂H₇NO": 1, "H₂O": 3}, "the_ligands'_movable_protons_are_on": {"alcohol O": 1, "alcohol O, bound to the centre": 1}, "free_energy_above_it_with_no_outer_waters_kJ_per_mol": {"ωB97M-V": 17.3, "PBE0-D3(BJ)": 15.5, "r²SCAN-D4": 13.7, "LC-ωPBE-D3(BJ)": 22.2}}, {"form": "[Zn(C₂H₇NO)₂(H₂O)]²⁺", "spin": "singlet", "shape": "trigonal bipyramidal", "donors": {"amine N of C₂H₇NO": 2, "alcohol OH of C₂H₇NO": 2, "H₂O": 1}, "the_ligands'_movable_protons_are_on": {"alcohol O, bound to the centre": 2}, "free_energy_above_it_with_no_outer_waters_kJ_per_mol": {"ωB97M-V": 2.7, "PBE0-D3(BJ)": -1.3, "r²SCAN-D4": 4.4, "LC-ωPBE-D3(BJ)": -4.0}}], "B3LYP-D4_harmonic_wavenumbers_cm⁻¹": "54 64 68 74 84 94 117 121 127 144 155 180 190 223 251 263 294 303 307 385 396 414 415 442 449 516 517 522 547 618 622 872 874 890 894 999 1002 1018 1020 1069 1072 1090 1092 1169 1170 1228 1230 1285 1286 1324 1325 1390 1390 1437 1438 1454 1454 1472 1473 1577 1584 1585 1588 3045 3045 3063 3065 3109 3111 3124 3126 3480 3480 3550 3553 3749 3751 3778 3781 3825 3827", "B3LYP-D4_atoms_Å": "Zn 0.000 0.000 0.000; N 0.204 1.311 -1.645; C -0.526 0.775 -2.813; C -0.296 -0.721 -2.913; O -0.688 -1.290 -1.651; H 1.198 1.412 -1.865; H -0.133 2.248 -1.414; H -1.598 0.975 -2.664; H -0.215 1.258 -3.752; H 0.768 -0.941 -3.101; H -0.901 -1.150 -3.726; N 1.051 0.975 1.535; C 2.330 0.272 1.782; C 2.977 -0.104 0.462; O 2.026 -0.901 -0.267; H 0.499 1.020 2.395; H 1.230 1.945 1.262; H 2.109 -0.639 2.358; H 3.028 0.888 2.369; H 3.225 0.798 -0.121; H 3.897 -0.680 0.640; O -1.988 0.702 0.444; O -0.442 -1.707 1.267; H 0.228 -2.406 1.191; H -2.672 0.329 -0.136; H -1.287 -2.142 1.068; H -0.394 -2.213 -1.592; H 2.303 -0.991 -1.193; H -2.293 0.520 1.347", "forms_compared_with_outer_waters": {"about": "Each is from its own search, and as DFT left it. Their free energies are by ωB97M-V and the learned potential's vibrations, and are unsure by about 10 kJ/mol. ", "forms": [{"form": "[Zn(C₂H₇NO)₂(H₂O)₂]²⁺", "spin": "singlet", "shape": "octahedral", "donors": {"amine N of C₂H₇NO": 2, "alcohol OH of C₂H₇NO": 2, "H₂O": 2}, "the_ligands'_movable_protons_are_on": {"alcohol O, bound to the centre": 2}, "free_energy_kJ_per_mol": 0}, {"form": "[Zn(C₂H₇NO)₂(H₂O)₃]²⁺", "spin": "singlet", "shape": "octahedral", "donors": {"amine N of C₂H₇NO": 2, "alcohol OH of C₂H₇NO": 1, "H₂O": 3}, "the_ligands'_movable_protons_are_on": {"alcohol O": 1, "alcohol O, bound to the centre": 1}, "free_energy_kJ_per_mol": 1}]}, "its_clusters_with_outer_waters": [{"hydrogen_bonds_given_to_the_outer_waters": 7, "hydrogen_bonds_taken_from_them": 4, "ωB97M-V_charge_on_them_e": 0.3, "B3LYP-D4_bonds_to_the_centre_Å": {"amine N of C₂H₇NO": [2.099, 2.112], "alcohol OH of C₂H₇NO": [2.25, 2.319], "H₂O": [2.139, 2.173]}, "ωB97M-V_chemical_potential_less_that_with_no_outer_waters_kJ_per_mol": -16.9}], "the_first_cluster's_B3LYP-D4_atoms_Å": "Zn 0.000 0.000 0.000; N 0.343 0.937 -1.861; C -0.330 0.233 -2.969; C -0.209 -1.267 -2.771; O -0.703 -1.563 -1.458; H 1.348 0.997 -2.035; H 0.013 1.902 -1.806; H -1.391 0.519 -2.959; H 0.089 0.512 -3.948; H 0.842 -1.591 -2.849; H -0.801 -1.801 -3.530; N 0.965 1.183 1.440; C 2.115 0.454 2.004; C 2.963 -0.112 0.882; O 2.131 -0.915 0.026; H 0.308 1.429 2.183; H 1.281 2.062 1.013; H 1.733 -0.362 2.633; H 2.744 1.101 2.637; H 3.403 0.703 0.286; H 3.780 -0.724 1.295; O -1.909 1.024 0.168; O -0.587 -1.419 1.489; H -0.021 -2.223 1.475; H -2.555 0.530 -0.391; H -1.532 -1.708 1.449; H -0.553 -2.528 -1.246; H 2.546 -0.912 -0.880; H -2.311 1.002 1.078; O -3.351 -0.896 -1.128; H -2.473 -1.246 -1.399; H -3.948 -0.961 -1.910; O 3.370 2.193 -2.098; H 2.768 2.700 -1.501; H 3.344 2.664 -2.944; O -3.120 0.687 2.558; H -3.385 -0.223 2.299; H -3.951 1.190 2.727; O -0.235 -4.130 -0.942; H 0.371 -4.011 -0.172; H -1.014 -4.584 -0.586; O -3.279 -1.835 1.402; H -3.738 -2.666 1.591; H -3.480 -1.607 0.460; O 1.375 -3.291 1.075; H 1.995 -3.701 1.695; H 1.828 -2.500 0.689; O 3.465 -0.562 -2.267; H 3.454 0.426 -2.265; H 3.012 -0.819 -3.084; O 1.728 3.555 -0.343; H 0.749 3.639 -0.451; H 2.036 4.435 -0.078; O -0.828 -0.044 3.981; H -0.571 -0.594 3.214; H -1.674 0.342 3.672; O -5.373 2.196 3.074; H -5.727 2.642 2.288; H -6.123 1.687 3.422; O -5.098 -1.040 -3.252; H -4.925 -0.385 -3.947; H -5.091 -1.893 -3.715; O -1.028 3.587 -0.463; H -1.506 3.919 -1.238; H -1.431 2.710 -0.263"}], "run_times": ["a search by a learned potential (OrbMol-v2, with a cheap continuum), with single points by B3LYP-D4 in C-PCM water in PySCF, 3 runs (3 to 27 atoms): 18 to 570 s each on 8 vCPUs (AMD EPYC).", "relaxation of the likeliest forms by B3LYP-D4 in C-PCM water, in PySCF, 2 runs (27 atoms): 125 to 574 s each on 8 vCPUs (AMD EPYC).", "a search by a learned potential (OrbMol-v2, with a cheap continuum), with single points and forces by B3LYP-D4 in C-PCM water in PySCF, 2 runs (27 atoms): 520 to 536 s each on 8 vCPUs (AMD EPYC).", "relaxation of the likeliest forms by B3LYP-D4 in C-PCM water, in PySCF, 2 runs (3 to 11 atoms): 17 to 141 s each on 4 vCPUs (AMD EPYC, Intel Xeon).", "vibrations by B3LYP-D4 in C-PCM water, in PySCF, 2 runs (3 to 11 atoms): 5 to 93 s each on 4 vCPUs (AMD EPYC).", "def2-TZVPD single points in PySCF, in four functionals in SMD water, and in ωB97M-V also in C-PCM and a vacuum, 11 runs (3 to 29 atoms): 11 to 930 s each on 4 vCPUs (AMD EPYC, Intel Xeon).", "vibrations by B3LYP-D4 in C-PCM water, in PySCF, 6 runs (21 to 32 atoms): 292 to 2,030 s each on 16 vCPUs (AMD EPYC).", "a search of outer waters by a learned potential (OrbMol-v2, with a cheap continuum), 7 runs (47 to 68 atoms): 714 to 1,550 s each on 32 vCPUs (AMD EPYC).", "relaxation with outer waters by B3LYP-D4 in C-PCM water, in PySCF, 6 runs (47 to 65 atoms): 538 to 1,539 s each on 16 vCPUs (AMD EPYC, Intel Xeon).", "def2-TZVPD single points in PySCF, in three functionals in SMD water, 4 runs (60 to 68 atoms): 879 to 1,166 s each on 32 vCPUs (AMD EPYC).", "vibrations with outer waters by B3LYP-D4 in C-PCM water, in PySCF, 9 runs (47 to 65 atoms): 1,372 to 3,045 s each on 32 vCPUs (AMD EPYC).", "def2-TZVPD single points in PySCF, in three functionals in SMD water, 3 runs (47 atoms): 525 to 558 s each on 16 vCPUs (AMD EPYC, Intel Xeon).", "a search by a learned potential (OrbMol-v2, with a cheap continuum), with single points and forces by B3LYP-D4 in C-PCM water in PySCF (35 atoms): 842 s on 16 vCPUs (AMD EPYC).", "relaxation of the likeliest forms by B3LYP-D4 in C-PCM water, in PySCF (35 atoms): 1,106 s on 16 vCPUs (AMD EPYC).", "def2-TZVPD single points in PySCF, in four functionals in SMD water, and in ωB97M-V also in C-PCM and a vacuum, 2 runs (32 to 35 atoms): 619 to 810 s each on 8 vCPUs (AMD EPYC).", "relaxation with outer waters by B3LYP-D4 in C-PCM water, in PySCF (68 atoms): 1,239 s on 32 vCPUs (AMD EPYC)."]}